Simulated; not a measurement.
{"formula": "SnGeTe2", "space_group": "Pnma", "property": "surface energy and band edges", "of": {"face": "(1 0 0)", "termination": "half a plane of Te, with Ge at 0.35 Å, Sn at 1.46 Å, half a plane of Te at 1.79 Å, 2 Te at 3.18 Å, Sn at 3.47 Å, Ge at 3.58 Å, Ge at 4.58 Å, Sn at 4.68 Å, 2 Te at 4.97 Å and 2 Te at 6.41 Å beneath it as cut"}, "method": {"name": "r²SCAN+rVV10 on a slab, with HSE06 for the band edges that are marked so", "program": "dft", "known_error": "In our tests on ten faces, ionisation energies were on average 0.4 eV off in HSE06 and 0.8 in r²SCAN, and up to 1.1 and 1.7 too low (MgO), and seven faces' affinities 0.3 and 0.4 eV off on average, and up to 0.9 and 1.2; the surface energy is untested."}, "notes": ["Layers, chains or molecules can stay where the learned potential left them, with forces under the limit, so the outer atoms' moves are unsure.", "The cut isn't flat, but goes round some atoms.", "The cut breaks 4.8 Sn–Te (2.99 Å) bonds per nm², for the two new faces together.", "The slab is bare and stoichiometric. A learned potential (PET-OMat) chose its cut and starting positions, from which r²SCAN+rVV10 relaxed it, with its middle held. A reconstruction may have been missed.", "The values leave out spin–orbit coupling."], "caution": "The crystal's structure or ground state is in some doubt; see the notes after the results.", "values": {"surface_energy_J_per_m2": 0.34, "ionisation_energy_eV": 4.82, "electron_affinity_eV": 4.53, "ionisation_energy_hse06_eV": 4.9, "electron_affinity_hse06_eV": 4.31, "gap_at_face_eV": 0.3, "tensile_surface_stress_averaged_over_directions_N_per_m": 0.4, "outer_atoms_move_out_from_slab_middle_A": {"Te": -0.1}}, "structure": {"cell": {"a": 6.444, "b": 4.175, "c": 19.996}, "sites": [["Sn", "4c", 0.156, 0.25, 0.057], ["Ge", "4c", 0.3279, 0.25, 0.8365], ["Te", "4c", 0.1172, 0.25, 0.4266], ["Te", "4c", 0.3943, 0.25, 0.6592]], "relaxed_in": "r²SCAN+rVV10", "starting_structure": "a calculated one from the Alexandria database", "slab": {"atoms": 48, "thickness_A": 19.3, "surface_cell": {"a": 4.18, "b": 20.0, "gamma": 90.0}}}, "ground_state": {"method": "r²SCAN+rVV10", "program": "dft", "energy_above_hull_meV_per_atom": 109, "magnetic_order": "none"}, "notes_on_the_results": {"notes": ["Another cut of this face gives 0.37 J/m².", "The remaining notes are on the crystal's structure and ground state.", "Another structure of this formula, one from Alexandria in space group R-3m, lies 73 meV per atom below the crystal.", "In r²SCAN+rVV10, a gap as narrow as this crystal's is often half the real one, or less."]}, "run_times": {"this_property": ["The learned potential PET-OMat, first guess at the structure, which DFT may not use (16 atoms): 9 s on 4 vCPUs (Intel Xeon).", "The learned potential PET-OMat, screening and relaxations of candidate slabs, 3 runs (at most 128 atoms): from 51 s (1 face) to 9.3 min (15 faces) on 16 vCPUs, summing to 12 min.", "r²SCAN+rVV10 relaxation in a fixed cell, 9 runs (cell with vacuum): from 21 s (16 atoms, 24 k-points, 5 steps) to 2.2 min (48 atoms, 12 k-points, 9 steps) on 16 vCPUs, summing to 10 min.", "r²SCAN+rVV10 single point, 4 runs (cell with vacuum): from 20 s (16 atoms, 12 k-points) to 43 s (32 atoms, 4 k-points) on 4 vCPUs (AMD EPYC), summing to 1.9 min.", "r²SCAN+rVV10 single point, 12 runs: from 12 s (16 atoms, 70 k-points) to 54 s (48 atoms, 14 k-points, cell with vacuum) on 16 vCPUs, summing to 4.9 min.", "r²SCAN+rVV10 single point with band energies, 4 runs (cell with vacuum): from 37 s (32 atoms, 35 k-points, bands at 26 k-points) to 2.2 min (48 atoms, 14 k-points, bands at 15 k-points) on 16 vCPUs (AMD EPYC), summing to 4.6 min.", "r²SCAN+rVV10 single point with band energies, 2 runs (16 atoms, bands at 1 k-point): 18 s (30 k-points) and 24 s (50 k-points) on 4 vCPUs (AMD EPYC).", "HSE06 single point with band energies, 3 runs (16 atoms, 30 k-points): from 42 s (bands at 4 k-points) to 50 s (bands at 15 k-points) on 32 vCPUs (AMD EPYC), summing to 2.3 min.", "HSE06 single point, 4 runs (cell with vacuum): from 27 s (16 atoms, 12 k-points) to 1.7 min (32 atoms, 4 k-points) on 16 vCPUs (AMD EPYC), summing to 4.2 min.", "Together these used 11 vCPU-hours.", "These runs were for 5 cuts of its faces together."]}}